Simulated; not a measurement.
{"formula": "CsMgPO4·6H2O", "space_group": "F-43m", "property": "spin–orbit splittings at the band edges", "method": {"name": "r²SCAN with spin–orbit coupling", "program": "dft", "known_error": "In our tests on 11 semiconductors with no atom heavier than tellurium, r²SCAN's split-off energies were typically 5% under the measured ones (in Carrier and Wei, arXiv:cond-mat/0403409), while its gaps are usually too narrow, and its spin splittings have had only one test against measurement (Sakano et al., arXiv:1205.3005)."}, "notes": ["The bands, and so the gap, were made self-consistent with spin–orbit coupling, with no atom moved.", "The remaining notes are on the crystal's structure and ground state.", "The gap in r²SCAN is typically 20 to 30% too narrow, by our tests."], "structure": {"cell": {"a": 10.019}, "sites": [["Cs", "4a", 0, 0, 0], ["Mg", "4c", 0.25, 0.25, 0.25], ["H", "48h", 0.1922, 0.1922, 0.5117], ["P", "4b", 0.5, 0.5, 0.5], ["O", "16e", 0.5891, 0.5891, 0.5891], ["O", "24g", 0.0439, 0.25, 0.25]], "relaxed_in": "r²SCAN", "starting_structure": "a measured one from the Crystallography Open Database"}, "values": {"r²SCAN_gap_without_the_coupling_eV": 5.33, "r²SCAN_gap_with_the_coupling_eV": 5.33, "valence_top_at": "L", "conduction_bottom_at": "Γ", "valence_spin_splitting_meV": 0, "valence_spin_splitting_coefficient_α_eV_Å": "under 0.05", "conduction_spin_splitting_meV": 0, "conduction_spin_splitting_coefficient_α_eV_Å": "under 0.05"}, "ground_state": {"method": "r²SCAN", "program": "dft", "energy_above_hull_meV_per_atom": 0, "magnetic_order": "none"}, "notes_on_the_results": {"notes": ["Without the coupling, the valence edge at L has three levels within 266 meV. With it, the second pair of levels there lies 262 meV lower than the first, and the third 270 meV lower. The closest fit to one threefold level has a split-off energy of 13 meV. That doesn't count as a value, since unrelated levels can fit so small an energy by chance.", "Without the coupling, the conduction edge isn't a threefold level that lies clear of the other bands, so it gets no split-off energy.", "Spins at the valence edge: the band's two branches lie within 1 meV of each other. Near L they have no splitting that is linear in k, or one with a coefficient under 0.05 eV Å. The fit gives about 0.005, which is too small to be resolved here.", "Spins at the conduction edge: the band's two branches lie within 1 meV of each other. Near Γ they have no splitting that is linear in k, or one with a coefficient under 0.05 eV Å."]}, "run_times": {"this_property": ["r²SCAN+SOC single point with band energies (25 atoms, 4×4×4 k-mesh, with a search for the band edges over many further k-points): 25 s on 16 vCPUs (AMD EPYC)."]}}